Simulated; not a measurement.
{"formula": "LaCuGa2Al4", "space_group": "P4/mmm", "property": "relaxed structure and formation energy", "method": {"name": "r²SCAN", "program": "dft", "known_error": "On alloys and other crystals with few anions or none in our tests, it missed measured formation enthalpies by 0.05 eV per atom and volumes by 1.5% on average."}, "notes": ["A learned potential took the relaxation's first steps, and DFT finished it. No distortion of lower symmetry was looked for, except any that an order of spins or orbitals brings, so the crystal may be unstable against one.", "The hull is built from a list of measured and predicted phases of these elements, in the same method. Most of those were relaxed by a learned potential and then loosely by DFT, which in a few left the potential's cell as it was.", "In our tests the cohesive energies of 22 transition metals missed by 0.4 eV per atom on average, and a compound carries its elements' errors in proportion.", "The states at the Fermi level are averaged over about 0.1 eV.", "The formation energy is relative to double hcp La, fcc Cu, α-Ga and fcc Al.", "Our list of phases has no other structure of this formula, so none was compared."], "values": {"formation_energy_eV_per_atom": -0.448, "energy_above_hull_meV_per_atom": 0, "cohesive_energy_eV_per_atom": 3.93, "band_gap_eV": 0.0, "states_at_fermi_level_per_eV_per_atom": 0.24, "unenhanced_sommerfeld_coefficient_mJ_per_K2_per_mol_of_atoms": 0.55, "density_g_per_cm3": 5.05, "volume_Å3_per_atom": 18.49, "magnetic_order": "none", "dimensions_of_bonding": 3, "is_polar": false, "nearest_neighbours_Å": {"Ga–Ga": 2.44, "Cu–Al": 2.53, "La–Ga": 3.27}, "neighbours": {"La": "8 Ga at 3.27 Å and 8 Al at 3.43 Å", "Cu": "8 Al at 2.53 Å [cube]", "Ga": "1 Ga at 2.44 Å, 4 Al at 2.59 Å and 4 La at 3.27 Å", "Al": "2 Cu at 2.53 Å, 2 Ga at 2.59 Å, 5 Al (1 at 2.67 and 4 at 3.04 Å) and 2 La at 3.43 Å"}, "lowest_mixture_of_other_formulas": [{"formula": "LaGa2Al2", "space_group": "I4/mmm", "share_of_atoms": 0.625, "formation_energy_eV_per_atom": -0.551, "structure_is_from": "the Materials Project"}, {"formula": "CuAl2", "space_group": "Fm-3m", "share_of_atoms": 0.375, "formation_energy_eV_per_atom": -0.211, "structure_is_from": "the Materials Project"}], "energy_above_that_mixture_meV_per_atom": -25}, "structure": {"cell": {"a": 4.295, "c": 8.021}, "sites": [["La", "1a", 0, 0, 0], ["Cu", "1b", 0, 0, 0.5], ["Ga", "2h", 0.5, 0.5, 0.1523], ["Al", "4i", 0, 0.5, 0.3333]], "relaxed_in": "r²SCAN", "before_relaxation": {"source": "a guess, made by putting other elements into another crystal's structure, and relaxing or resizing it with learned potentials", "space_group": "P4/mmm", "cell": {"a": 4.257, "c": 8.098}, "sites": [["La", "1a", 0, 0, 0], ["Cu", "1b", 0, 0, 0.5], ["Ga", "2h", 0.5, 0.5, 0.1509], ["Al", "4i", 0, 0.5, 0.3337]]}}, "notes_on_the_results": {"notes": ["The relaxed crystal is itself among the listed phases, one built by analogy with a form of LaPdGa₂Al₄.", "No moments survive from a start with parallel spins.", "Its electrons could fill whole bands, but these overlap the next by at least 0.71 eV."]}, "run_times": {"relaxation_and_ground_state": ["The learned potential PET-MAD, first guess at the structure, which DFT may not use (8 atoms): 15 s on 4 vCPUs (AMD EPYC).", "r²SCAN single point, 4 runs (8 atoms): from 3 s (192 k-points, light settings) to 10 s (192 k-points, spin-polarised, light settings) on 4 vCPUs (AMD EPYC), summing to 31 s.", "r²SCAN relaxation (8 atoms, 294 k-points, 5 steps): 20 s on 4 vCPUs (AMD EPYC).", "r²SCAN relaxation (8 atoms, 576 k-points, 5 steps): 14 s on 16 vCPUs (AMD EPYC).", "r²SCAN single point with band energies (8 atoms, 294 k-points, bands at 158 k-points): 11 s on 4 vCPUs (AMD EPYC).", "Together these used 8.9 vCPU-minutes."]}}